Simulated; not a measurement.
{"formula": "MnTiO3", "space_group": "R-3", "property": "cell", "units": {"volume": "Å³ per atom", "a": "Å", "c": "Å"}, "notes": ["The measured volume is a single paper's, mostly at room temperature, and other papers' can differ from it by 1 or 2%.", "A calculated cell leaves out zero-point and thermal expansion, unless its method names them.", "The starting structure is a measured one from the Crystallography Open Database, with 10 atoms in the primitive cell.", "The ground states with a U are in PBE+U (U = 3.9 eV on Mn) and r²SCAN+U (U = 1.7 eV on Mn and 1.4 eV on Ti).", "Each ground state has the lowest of a few collinear magnetic orders, which needn't be the real crystal's.", "A method without structure_from relaxed the crystal itself. Its time sums all of its runs on this crystal, with any search of magnetic orders. A method with structure_from starts from that ground state, whose runs its time leaves out, and so does one with relaxed_again_from, which then relaxes the crystal by its own method. Runs on elements and free atoms, which many crystals share, are mostly left out too. Machines differ, so like runs' times can differ severalfold. K-points are counted before symmetry."], "caution": "Some of these results are doubtful; see the notes after them.", "calculated": {"learned potentials": [{"method": "PET-OMATPES (a learned potential that was trained on r²SCAN), at its own relaxed structure and not DFT's", "program": "UPET 0.3.1; MACE 0.3.16; ASE 3.30", "calculation": "a look by learned potentials", "values": {"volume": 10.77}, "vCPU_hours": 0.78, "longest_run": "The learned potentials MACE-MPA-0, PET-MAD, PET-OMat and PET-OMATPES, relaxation in each (16 atoms): 50 s on 4 vCPUs (Intel Xeon)"}], "the local density approximation": [{"method": "LDA", "program": "our DFT code", "values": {"volume": 10.05, "a": 5.008, "c": 13.884}, "magnetic_order": "antiferromagnetic", "vCPU_hours": 0.67, "longest_run": "Our DFT code, LDA single point with band energies (10 atoms, 432 k-points, bands at 53 k-points, spin-polarised): 67 s on 4 vCPUs (Intel Xeon)"}], "GGAs": [{"method": "AM05", "program": "VASP 6.6.1", "values": {"volume": 10.5, "a": 5.076, "c": 14.119}, "magnetic_order": "antiferromagnetic"}, {"method": "BLYP", "program": "our DFT code", "values": {"volume": 11.25, "a": 5.183, "c": 14.507}, "magnetic_order": "antiferromagnetic", "vCPU_hours": 0.31, "longest_run": "Our DFT code, BLYP relaxation (10 atoms, 98 k-points, spin-polarised, 9 steps): 64 s on 4 vCPUs (AMD EPYC)"}, {"method": "PBE", "program": "VASP 6.6.1", "values": {"volume": 10.91, "a": 5.137, "c": 14.325}, "magnetic_order": "antiferromagnetic"}, {"method": "PBE", "program": "our DFT code", "values": {"volume": 10.91, "a": 5.137, "c": 14.322}, "magnetic_order": "antiferromagnetic", "vCPU_hours": 0.33, "longest_run": "Our DFT code, PBE relaxation (10 atoms, 98 k-points, spin-polarised, 9 steps): 67 s on 4 vCPUs (AMD EPYC)"}, {"method": "PBEsol", "program": "our DFT code", "values": {"volume": 10.46, "a": 5.072, "c": 14.081}, "magnetic_order": "antiferromagnetic", "vCPU_hours": 0.46, "longest_run": "Our DFT code, PBEsol single point with band energies (10 atoms, 432 k-points, bands at 52 k-points, spin-polarised): 65 s on 4 vCPUs (Intel Xeon)"}, {"method": "PBEsol", "program": "VASP 6.6.1", "values": {"volume": 10.46, "a": 5.072, "c": 14.085}, "magnetic_order": "antiferromagnetic"}, {"method": "revPBE", "program": "our DFT code", "values": {"volume": 11.19, "a": 5.175, "c": 14.468}, "magnetic_order": "antiferromagnetic", "vCPU_hours": 0.26, "longest_run": "Our DFT code, revPBE relaxation (10 atoms, 98 k-points, spin-polarised, 9 steps): 34 s on 4 vCPUs (AMD EPYC)"}, {"method": "RPBE", "program": "our DFT code", "values": {"volume": 11.28, "a": 5.188, "c": 14.521}, "magnetic_order": "antiferromagnetic", "vCPU_hours": 0.31, "longest_run": "Our DFT code, RPBE single point (10 atoms, 7×7×7 k-mesh, spin-polarised): 39 s on 4 vCPUs (Intel Xeon)"}], "GGAs with dispersion forces": [{"method": "BEEF-vdW", "program": "VASP 6.6.1", "values": {"volume": 11.16, "a": 5.171, "c": 14.454}, "magnetic_order": "antiferromagnetic"}, {"method": "optB86b-vdW", "program": "VASP 6.6.1", "values": {"volume": 10.67, "a": 5.107, "c": 14.171}, "magnetic_order": "antiferromagnetic"}, {"method": "optB88-vdW", "program": "VASP 6.6.1", "values": {"volume": 10.78, "a": 5.123, "c": 14.23}, "magnetic_order": "antiferromagnetic"}, {"method": "PBE+D3", "program": "our DFT code", "caution": "Some of these results are doubtful; see the notes after them.", "values": {"volume": 10.92, "a": 5.141, "c": 14.307}, "magnetic_order": "antiferromagnetic", "vCPU_hours": 0.44, "longest_run": "Our DFT code, PBE+D3 relaxation (10 atoms, 98 k-points, spin-polarised, 27 steps): 2.4 min on 4 vCPUs (AMD EPYC)"}, {"method": "rev-vdW-DF2", "program": "VASP 6.6.1", "values": {"volume": 10.69, "a": 5.109, "c": 14.185}, "magnetic_order": "antiferromagnetic"}, {"method": "revPBE+D3", "program": "our DFT code", "caution": "Some of these results are doubtful; see the notes after them.", "values": {"volume": 10.92, "a": 5.146, "c": 14.278}, "magnetic_order": "antiferromagnetic", "vCPU_hours": 0.34, "longest_run": "Our DFT code, revPBE+D3 relaxation (10 atoms, 98 k-points, spin-polarised, 23 steps): 75 s on 4 vCPUs (AMD EPYC)"}, {"method": "rVV10", "program": "VASP 6.6.1", "values": {"volume": 10.98, "a": 5.155, "c": 14.321}, "magnetic_order": "antiferromagnetic"}, {"method": "vdW-DF-cx", "program": "VASP 6.6.1", "values": {"volume": 10.57, "a": 5.094, "c": 14.118}, "magnetic_order": "antiferromagnetic"}, {"method": "vdW-DF2", "program": "VASP 6.6.1", "values": {"volume": 11.45, "a": 5.218, "c": 14.562}, "magnetic_order": "antiferromagnetic"}, {"method": "vdW-DF3-opt2", "program": "VASP 6.6.1", "values": {"volume": 10.63, "a": 5.101, "c": 14.157}, "magnetic_order": "antiferromagnetic"}], "meta-GGAs": [{"method": "LAK", "program": "VASP 6.6.1", "values": {"volume": 11.04, "a": 5.159, "c": 14.367}, "magnetic_order": "antiferromagnetic"}, {"method": "MS2", "program": "VASP 6.6.1", "values": {"volume": 10.71, "a": 5.11, "c": 14.212}, "magnetic_order": "antiferromagnetic"}, {"method": "revTPSS", "program": "VASP 6.6.1", "values": {"volume": 10.73, "a": 5.118, "c": 14.189}, "magnetic_order": "antiferromagnetic"}, {"method": "r²SCAN", "program": "our DFT code", "values": {"volume": 10.74, "a": 5.117, "c": 14.211}, "magnetic_order": "antiferromagnetic", "vCPU_hours": 0.77, "longest_run": "Our DFT code, r²SCAN relaxation (10 atoms, 98 k-points, spin-polarised, 8 steps): 38 s on 16 vCPUs (Intel Xeon)"}, {"method": "r²SCAN", "program": "VASP 6.6.1", "values": {"volume": 10.74, "a": 5.116, "c": 14.216}, "magnetic_order": "antiferromagnetic"}, {"method": "r²SCAN", "program": "ABINIT 10.8.3", "values": {"volume": 10.78, "a": 5.123, "c": 14.231}, "magnetic_order": "antiferromagnetic"}, {"method": "r²SCAN+D3", "program": "our DFT code", "caution": "Some of these results are doubtful; see the notes after them.", "values": {"volume": 10.87, "a": 5.136, "c": 14.277}, "magnetic_order": "antiferromagnetic", "vCPU_hours": 1.3, "longest_run": "Our DFT code, r²SCAN+D3 relaxation (10 atoms, 98 k-points, spin-polarised, 23 steps): 2.6 min on 16 vCPUs (AMD EPYC)"}, {"method": "r²SCAN+D4", "program": "our DFT code", "values": {"volume": 10.66, "a": 5.107, "c": 14.163}, "magnetic_order": "antiferromagnetic", "vCPU_hours": 0.66, "longest_run": "Our DFT code, r²SCAN+D4 relaxation (10 atoms, 98 k-points, spin-polarised, 7 steps): 28 s on 16 vCPUs (Intel Xeon)"}, {"method": "r²SCAN+rVV10", "program": "our DFT code", "values": {"volume": 10.65, "a": 5.106, "c": 14.146}, "magnetic_order": "antiferromagnetic", "vCPU_hours": 0.84, "longest_run": "Our DFT code, r²SCAN+rVV10 relaxation (10 atoms, 98 k-points, spin-polarised, 8 steps): 37 s on 16 vCPUs (AMD EPYC)"}, {"method": "SCAN", "program": "VASP 6.6.1", "values": {"volume": 10.67, "a": 5.106, "c": 14.181}, "magnetic_order": "antiferromagnetic"}], "functionals with a Hubbard U": [{"method": "PBE+U", "program": "our DFT code", "values": {"volume": 11.27, "a": 5.187, "c": 14.506}, "magnetic_order": "antiferromagnetic", "vCPU_hours": 0.29, "longest_run": "Our DFT code, PBE+U single point with band energies (10 atoms, 7×7×7 k-mesh, bands at 52 k-points, spin-polarised): 35 s on 4 vCPUs (AMD EPYC)"}, {"method": "r²SCAN+U", "program": "our DFT code", "values": {"volume": 10.91, "a": 5.143, "c": 14.29}, "magnetic_order": "antiferromagnetic", "vCPU_hours": 0.63, "longest_run": "Our DFT code, r²SCAN+U single point (10 atoms, 7×7×7 k-mesh, spin-polarised): 40 s on 4 vCPUs (AMD EPYC)"}], "hybrid functionals": [{"method": "B3LYP", "program": "our DFT code", "values": {"volume": 11.09, "a": 5.157, "c": 14.444}, "magnetic_order": "antiferromagnetic", "vCPU_hours": 3.1, "longest_run": "Our DFT code, B3LYP relaxation (10 atoms, 4×4×4 k-mesh, spin-polarised, 8 steps): 3.2 min on 16 vCPUs (AMD EPYC)"}, {"method": "HSE06", "program": "our DFT code", "values": {"volume": 10.82, "a": 5.121, "c": 14.295}, "magnetic_order": "antiferromagnetic", "vCPU_hours": 3.0, "longest_run": "Our DFT code, HSE06 relaxation (10 atoms, 4×4×4 k-mesh, spin-polarised, 5 steps): 2.9 min on 16 vCPUs (AMD EPYC)"}, {"method": "HSE06+D3", "program": "our DFT code", "caution": "Some of these results are doubtful; see the notes after them.", "values": {"volume": 10.59, "a": 5.092, "c": 14.149}, "magnetic_order": "antiferromagnetic", "vCPU_hours": 3.9, "longest_run": "Our DFT code, HSE06+D3 relaxation (10 atoms, 4×4×4 k-mesh, spin-polarised, 5 steps): 2.9 min on 16 vCPUs (AMD EPYC)"}, {"method": "HSEsol", "program": "our DFT code", "values": {"volume": 10.54, "a": 5.082, "c": 14.139}, "magnetic_order": "antiferromagnetic", "vCPU_hours": 3.4, "longest_run": "Our DFT code, HSEsol relaxation (10 atoms, 4×4×4 k-mesh, spin-polarised, 6 steps): 3.5 min on 16 vCPUs (AMD EPYC)"}, {"method": "PBE0", "program": "our DFT code", "values": {"volume": 10.82, "a": 5.121, "c": 14.294}, "magnetic_order": "antiferromagnetic", "vCPU_hours": 3.0, "longest_run": "Our DFT code, PBE0 relaxation (10 atoms, 4×4×4 k-mesh, spin-polarised, 5 steps): 2.1 min on 16 vCPUs (AMD EPYC)"}, {"method": "r²SCAN0", "program": "our DFT code", "values": {"volume": 10.71, "a": 5.107, "c": 14.226}, "magnetic_order": "antiferromagnetic", "vCPU_hours": 4.0, "longest_run": "Our DFT code, r²SCAN0 relaxation (10 atoms, 4×4×4 k-mesh, spin-polarised, 6 steps): 3.5 min on 16 vCPUs (AMD EPYC)"}, {"method": "r²SCANh", "program": "our DFT code", "values": {"volume": 10.75, "a": 5.114, "c": 14.231}, "magnetic_order": "antiferromagnetic", "vCPU_hours": 2.6, "longest_run": "Our DFT code, r²SCANh relaxation (10 atoms, 4×4×4 k-mesh, spin-polarised, 4 steps): 3.0 min on 16 vCPUs (AMD EPYC)"}]}, "without_a_value": [{"methods": ["r²SCAN-L in VASP"], "why": "Our set-up doesn't run it."}, {"methods": ["OFR2 in VASP"], "why": "Our set-up doesn't run it."}], "notes_on_the_results": {"notes_on_several_methods": [{"methods": ["PBE+D3", "revPBE+D3", "r²SCAN+D3", "HSE06+D3"], "note": "D3's coefficients change steeply with this crystal's size, which may have given it a false cell, energy, modulus or magnetic order."}]}}